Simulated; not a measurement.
{"formula": "MgV5O10", "space_group": "P1", "property": "effective masses", "method": {"name": "r²SCAN+U without spin–orbit coupling or phonons, as the bare bands' conductivity masses, averaged over each edge's carriers at 300 K", "program": "The DFT code and BoltzTraP2 26.3.1"}, "notes": ["A carrier's mass is the harmonic mean over directions.", "The distance to the next band is the least at one k-point, among the states within 0.1 eV of the edge.", "A density-of-states mass is that of one band with both spins which would hold as many carriers.", "The moments are held in their order, which a real crystal may have lost at 300 K. Another order, even of nearly the same energy, can halve or double a heavy mass.", "These masses can depend strongly on the U, and with the same U two codes differed by a quarter in one of our tests. Real carriers in such a crystal may hop as small polarons, which are left out.", "Coordinates of k are in the reciprocal axes of the conventional cell.", "The remaining notes are on the crystal's structure and ground state.", "In our tests on oxides, the gap in r²SCAN with a U missed measured ones by 0.5 eV on average, and was about as often too wide as too narrow.", "r²SCAN+U can choose the wrong magnetic order, or give one to a crystal that really has none."], "caution": "Some of these results are doubtful; see the notes after them.", "values": {"electron_mass_mₑ": 4.2, "electron_masses_by_direction_mₑ": {"at 10° from [1−10]": 2.1, "at 17° from c": 4.6, "at 21° from [110]": 42}, "electron_density_of_states_mass_mₑ": 4.1, "effective_density_of_conduction_states_at_300_K_per_cm3": 2e+20, "conduction_bottom_at": "zone-boundary point k = (0.5, 0.5, 0)", "distance_to_the_next_conduction_band_of_its_spin_eV": 0.17, "distance_to_the_conduction_bottom_of_the_other_spin_eV": 0.8, "hole_mass_mₑ": 2.3, "hole_masses_by_direction_mₑ": {"at 23° from [1−10]": 0.99, "at 13° from [1−1−1]": 4.0, "at 11° from [110]": 16}, "hole_density_of_states_mass_mₑ": 2.8, "effective_density_of_valence_states_at_300_K_per_cm3": 1.1e+20, "valence_top_at": "zone-boundary point k = (0, 0.5, 0)", "distance_to_the_next_valence_band_of_its_spin_eV": 0.38, "distance_to_the_valence_top_of_the_other_spin_eV": 2.46}, "structure": {"cell": {"a": 5.316, "b": 5.504, "c": 7.335, "alpha": 78.3, "beta": 69.64, "gamma": 61.1}, "sites": [["Mg", "1a", 0, 0, 0], ["V", "1a", 0.0191, 0.5008, 0.2272], ["V", "1a", 0.2386, 0.4867, 0.7953], ["V", "1a", 0.3322, 0.0236, 0.5904], ["V", "1a", 0.6086, 0.5489, 0.0036], ["V", "1a", 0.9193, -0.0117, 0.4194], ["O", "1a", 0.1071, 0.7933, 0.597], ["O", "1a", 0.1398, 0.2174, 0.4094], ["O", "1a", 0.2136, 0.738, 0.1987], ["O", "1a", 0.4001, 0.3196, 0.9875], ["O", "1a", 0.4027, 0.7655, 0.8078], ["O", "1a", 0.5335, 0.2205, 0.5964], ["O", "1a", 0.7129, 0.7998, 0.4122], ["O", "1a", 0.8109, 0.284, 0.2011], ["O", "1a", 0.8707, 0.7199, 0.0015], ["O", "1a", 1.002, 0.3113, 0.8047]], "relaxed_in": "r²SCAN+U (U = 1 eV on V)", "starting_structure": "a calculated one from the Materials Project"}, "ground_state": {"method": "r²SCAN+U", "program": "dft", "energy_above_hull_meV_per_atom": 91, "magnetic_order": "ferromagnetic"}, "notes_on_the_results": {"notes": ["The gap of these bands, 0.27 eV, is well under HSE06's, 1.24, but HSE06 can overstate the gaps of such compounds, so either may be the nearer.", "The real crystal may be a metal, without these band edges.", "The remaining notes are on the crystal's structure and ground state.", "Another structure of this formula, one from the Materials Project in space group P1 too but with its atoms arranged differently, lies 14 meV per atom below the crystal."], "on_the_method": {"known_error": "We have no test on magnets or on bands as narrow as its electrons', whose masses depend strongly on the functional and the U, and whose real carriers often hop as small polarons."}}, "run_times": {"this_property": ["r²SCAN+U single point with band energies, 6 runs (16 atoms, 245 k-points, spin-polarised): from 38 s (bands at 2 k-points) to 81 s (bands at 301 k-points) on 16 vCPUs (AMD EPYC), summing to 6.7 min.", "BoltzTraP2, band interpolation and Boltzmann transport (16 atoms, 4 bands, 688 irreducible k-points): 11 s on 4 vCPUs (AMD EPYC).", "Together these used 1.8 vCPU-hours."]}}